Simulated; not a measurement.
{"formula": "K2NaAlSb2", "space_group": "Ibam", "property": "orbital make-up of the electronic states", "method": {"name": "r²SCAN+rVV10, with Löwdin's projections of the states", "program": "our DFT code", "known_error": "In our tests on 61 crystals, our DFT code and VASP agreed within 0.05 eV on a centre and 1 point on a share nine times in ten, but another choice of orbitals often changes a share by 10 to 60% of itself, and typically moves a centre by 0.1 eV, or by 0.3 for an early metal's d and 0.7 for a metal's p."}, "notes": ["Our DFT code projects the states on free atoms' orbitals, made orthogonal by Löwdin's method, and our own script averages over energy, so counts and shares are approximate.", "A shell's centre is the mean energy of the middle 80% of its filled states, over all its element's atoms, and its marks are the means around their 10% and 90% points. Its count includes its share of the bonds, so a formally empty shell has one too.", "Energies are from the valence-band top, and states are counted down to −17 eV. A shell may have gaps between its marks, so its centre is a mean and needn't be a level. Weight in a distant band can pull a mark far out, and the centre too.", "The shares of the highest filled and the lowest empty state are means over any states that are degenerate with them. Those within 0.3 eV can differ, since a flatter band nearby can outweigh that state.", "These states are calculated without spin–orbit coupling, which would split Sb 5p.", "The remaining notes are on the crystal's structure and ground state.", "The gap in r²SCAN+rVV10 is typically 20 to 30% too narrow, by our tests."], "caution": "Some of these results are doubtful; see the notes after them.", "values": {"filled_shells": {"K 3p": {"electrons_per_atom": 6.0, "centre_eV": -14.65, "lower_mark_eV": -14.7, "upper_mark_eV": -14.6}, "Al 3p": {"electrons_per_atom": 2.0, "centre_eV": null, "lower_mark_eV": null, "upper_mark_eV": -1.1}, "Sb 5s": {"electrons_per_atom": 1.6, "centre_eV": -8.31, "lower_mark_eV": -9.4, "upper_mark_eV": -4.8}, "Sb 5p": {"electrons_per_atom": 4.3, "centre_eV": -1.36, "lower_mark_eV": -3.6, "upper_mark_eV": -0.2}}, "shares_within_0.3_eV_of_the_valence_band_top_percent": {"Sb 5p": 93, "Al 3p": 1, "the rest": 5}, "shares_within_0.3_eV_of_the_conduction_band_bottom_percent": {"Sb 5p": 21, "Al 3p": 8, "Sb 5s": 3, "the rest": 68}, "shares_of_the_highest_filled_state_percent": {"Sb 5p": 94, "the rest": 5}, "shares_of_the_lowest_empty_state_percent": {"Sb 5p": 18, "Al 3p": 7, "Sb 5s": 4, "the rest": 71}}, "structure": {"cell": {"a": 7.031, "b": 15.71, "c": 6.923}, "sites": [["K", "8j", 0.2335, 0.1714, 0], ["Na", "4a", 0, 0, 0.25], ["Al", "4b", 0.5, 0, 0.25], ["Sb", "8j", 0.2067, 0.4006, 0]], "relaxed_in": "r²SCAN+rVV10", "starting_structure": "a calculated one from the Open Quantum Materials Database"}, "ground_state": {"method": "r²SCAN+rVV10", "program": "our DFT code", "energy_above_hull_meV_per_atom": 0, "magnetic_order": "none"}, "notes_on_the_results": {"notes": ["Part of Al 3p lies far down, among the s bands, which pull its lower mark down to −8.6 eV, and can pull its centre too, which comes out at −3.69 eV, so neither is given as a value.", "The highest energy at which K 3p holds most of the states is −14.59 eV, and the next band begins 4.85 eV above that.", "The rest of the states lies in shells that aren't named, such as most elements' outer s, or in no orbital, as between the atoms. At the conduction-band bottom it is so large that the named shells are a poor description. Most metals' empty p shells aren't projected on, so their neighbours' counts and shares take in part of that weight."]}, "run_times": {"this_property": ["Our DFT code, r²SCAN+rVV10 single point with density of states (12 atoms, 4×4×4 k-mesh, 9×9×9 k-mesh for the density of states): 22 s on 16 vCPUs (AMD EPYC)."]}}